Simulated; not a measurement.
{"formula": "AgAuSn2Te4", "space_group": "P2/m", "property": "orbital make-up of the electronic states", "method": {"name": "r²SCAN+rVV10, with Löwdin's projections of the states", "program": "our DFT code", "known_error": "In our tests on 61 crystals, our DFT code and VASP agreed within 0.05 eV on a centre and 1 point on a share nine times in ten, but another choice of orbitals often changes a share by 10 to 60% of itself, and typically moves a centre by 0.1 eV, or by 0.3 for an early metal's d and 0.7 for a metal's p."}, "notes": ["Our DFT code projects the states on free atoms' orbitals, made orthogonal by Löwdin's method, and our own script averages over energy, so counts and shares are approximate.", "A shell's centre is the mean energy of the middle 80% of its filled states, over all its element's atoms, and its marks are the means around their 10% and 90% points. Its count includes its share of the bonds, so a formally empty shell has one too.", "Energies are from the Fermi level, and states are counted down to −12 eV, or −17 for Sn 5s, Sn 5p, Te 5s and Te 5p. A shell may have gaps between its marks, so its centre is a mean and needn't be a level. Weight in a distant band can pull a mark far out, and the centre too.", "Densities of states are of both spins, and are converged to about 5%, except beside narrow peaks and in dips. Those at the Fermi level are averaged over about 0.1 eV, so beside a steep edge they take in its tail.", "The rest of the states lies in shells that aren't named, such as most elements' outer s, or in no orbital, as between the atoms. Most metals' empty p shells aren't projected on, so their neighbours' counts and shares take in part of that weight.", "These states are calculated without spin–orbit coupling, which would split Au 5d, Sn 5p and Te 5p."], "values": {"filled_shells": {"Ag 4d": {"electrons_per_atom": 9.9, "centre_eV": -4.41, "lower_mark_eV": -5.1, "upper_mark_eV": -3.1}, "Au 5d": {"electrons_per_atom": 9.7, "centre_eV": -4.11, "lower_mark_eV": -5.1, "upper_mark_eV": -2.4}, "Sn 5s": {"electrons_per_atom": 1.7, "centre_eV": -6.69, "lower_mark_eV": -10.3, "upper_mark_eV": -1.8}, "Sn 5p": {"electrons_per_atom": 2.1, "centre_eV": null, "lower_mark_eV": null, "upper_mark_eV": -1.0}, "Te 5s": {"electrons_per_atom": 1.8, "centre_eV": -11.46, "lower_mark_eV": -12.4, "upper_mark_eV": -6.4}, "Te 5p": {"electrons_per_atom": 4.3, "centre_eV": -3.1, "lower_mark_eV": -6.2, "upper_mark_eV": -0.7}}, "states_at_the_fermi_level_per_eV_per_atom": 0.32, "mean_states_per_eV_per_atom_in_ranges_from_the_fermi_level": {"−1.5 to 0 eV": 0.53, "−0.3 to 0 eV": 0.43, "0 to 0.3 eV": 0.25, "0 to 1.5 eV": 0.26}, "shares_at_the_fermi_level_percent": {"Te 5p": 59, "Sn 5s": 11, "Sn 5p": 9, "Au 5d": 9, "Ag 4d": 3, "Te 5s": 3, "the rest": 7}, "states_at_the_fermi_level_per_eV_per_atom_of_its_element": {"Ag 4d": 0.07, "Au 5d": 0.22, "Sn 5s": 0.14, "Sn 5p": 0.12, "Te 5s": 0.017, "Te 5p": 0.38}}, "structure": {"cell": {"a": 7.294, "b": 4.253, "c": 7.389, "beta": 110.03}, "sites": [["Ag", "1a", 0, 0, 0], ["Au", "1f", 0, 0.5, 0.5], ["Sn", "1e", 0.5, 0.5, 0], ["Sn", "1g", 0.5, 0, 0.5], ["Te", "2m", 0.2341, 0, 0.742], ["Te", "2n", 0.2364, 0.5, 0.2465]], "relaxed_in": "r²SCAN+rVV10", "starting_structure": "a calculated one from the Alexandria database"}, "ground_state": {"method": "r²SCAN+rVV10", "program": "our DFT code", "energy_above_hull_meV_per_atom": 23, "magnetic_order": "none"}, "notes_on_the_results": {"notes": ["Part of Sn 5p lies far down, among the s bands, which pull its lower mark down to −11.7 eV, and can pull its centre too, which comes out at −4.14 eV, so neither is given as a value.", "Within 1.5 eV of the Fermi level the density of states, per eV and atom and averaged over about 0.1 eV, is highest (0.68) at the lower end of that range. Within 1.5 eV of the Fermi level it is lowest (0.21) at +1.20 eV."]}, "run_times": {"this_property": ["Our DFT code, r²SCAN+rVV10 single point with density of states (8 atoms, 200 k-points, 1,600-point k-mesh for the density of states): 41 s on 16 vCPUs (AMD EPYC)."]}}